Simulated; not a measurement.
{"formula": "V12O29", "space_group": "P-1", "property": "electric field gradients and quadrupole couplings", "method": {"name": "r²SCAN+U (U = 1 eV on V)", "program": "dft", "known_error": "In our tests on 74 crystals, none a known magnet or with a U, 83 quadrupole couplings lay typically 10% from the measured ones, but small ones can be far off, and in four salts with nearly degenerate d orbitals Fe's Mössbauer splittings were mostly 1.6 to 3 times too large."}, "notes": ["The gradients are for atoms at rest. Vzz is the tensor's principal value of largest size. A coupling is the size of eQVzz/h, for the isotope's tabulated quadrupole moment Q (Stone, IAEA, INDC(NDS)-0833, 2021). A site's number counts its element's sites in the structure's order.", "The gradients are those of the magnetic state, whose order, uneven filling of the orbitals or slight distortion can give a site a gradient or an asymmetry that the structure's symmetry forbids. Where it makes a site's atoms differ, the largest is given. An NQR line leaves out the hyperfine field of that order, which would split it.", "The remaining notes are on the crystal's structure and ground state.", "r²SCAN+U can choose the wrong magnetic order, or give one to a crystal that really has none.", "A U can give moments to a compound with one d electron that really has none, as it does the metal SrVO₃, and VO₂, whose ions really pair.", "With a U, an order of the d orbitals can distort a crystal far more than it really does."], "caution": "Some of these results are doubtful; see the notes after them.", "values": {"sites": {"V1": {"Vzz_1e21_V_per_m2": 3.12, "asymmetry": 0.72, "Vzz_axis": "at 87° to its shortest bond (to O)", "isotope": "51V", "quadrupole_coupling_size_MHz": 3.92, "highest_NQR_line_MHz": 0.793}, "V2": {"Vzz_1e21_V_per_m2": 2.42, "asymmetry": 0.47, "Vzz_axis": "at 76° to its shortest bond (to O)", "isotope": "51V", "quadrupole_coupling_size_MHz": 3.04, "highest_NQR_line_MHz": 0.636}, "V3": {"Vzz_1e21_V_per_m2": 7.29, "asymmetry": 0.58, "Vzz_axis": "at 83° to its shortest bond (to O)", "isotope": "51V", "quadrupole_coupling_size_MHz": 9.17, "highest_NQR_line_MHz": 1.9}, "V4": {"Vzz_1e21_V_per_m2": 7.04, "asymmetry": 0.39, "Vzz_axis": "towards a neighbouring O", "isotope": "51V", "quadrupole_coupling_size_MHz": 8.85, "highest_NQR_line_MHz": 1.87}, "V5": {"Vzz_1e21_V_per_m2": -0.88, "asymmetry": 0.38, "Vzz_axis": "at 27° to its shortest bond (to O)", "isotope": "51V", "quadrupole_coupling_size_MHz": 1.11, "highest_NQR_line_MHz": 0.234}, "V6": {"Vzz_1e21_V_per_m2": 4.0, "asymmetry": 0.77, "Vzz_axis": "at 72° to its shortest bond (to O)", "isotope": "51V", "quadrupole_coupling_size_MHz": 5.04, "highest_NQR_line_MHz": 1.01}, "V7": {"Vzz_1e21_V_per_m2": -4.83, "asymmetry": 0.88, "Vzz_axis": "at 17° to its shortest bond (to O)", "isotope": "51V", "quadrupole_coupling_size_MHz": 6.07, "highest_NQR_line_MHz": 1.19}, "V8": {"Vzz_1e21_V_per_m2": 1.53, "asymmetry": 0.8, "Vzz_axis": "along b", "isotope": "51V", "quadrupole_coupling_size_MHz": 1.92, "highest_NQR_line_MHz": 0.384}, "V9": {"Vzz_1e21_V_per_m2": -6.55, "asymmetry": 0.52, "Vzz_axis": "along a", "isotope": "51V", "quadrupole_coupling_size_MHz": 8.23, "highest_NQR_line_MHz": 1.72}, "V10": {"Vzz_1e21_V_per_m2": -4.18, "asymmetry": 0.48, "Vzz_axis": "along a", "isotope": "51V", "quadrupole_coupling_size_MHz": 5.25, "highest_NQR_line_MHz": 1.1}, "V11": {"Vzz_1e21_V_per_m2": -2.16, "asymmetry": 0.8, "Vzz_axis": "at 14° to its shortest bond (to O)", "isotope": "51V", "quadrupole_coupling_size_MHz": 2.72, "highest_NQR_line_MHz": 0.543}, "V12": {"Vzz_1e21_V_per_m2": 2.61, "asymmetry": 0.83, "Vzz_axis": "at 85° to its shortest bond (to O)", "isotope": "51V", "quadrupole_coupling_size_MHz": 3.28, "highest_NQR_line_MHz": 0.651}, "O1": {"Vzz_1e21_V_per_m2": -2.99, "asymmetry": 0.42, "isotope": "17O", "quadrupole_coupling_size_MHz": 1.85, "highest_NQR_line_MHz": 0.538}, "O2": {"Vzz_1e21_V_per_m2": -1.96, "asymmetry": 0.44, "isotope": "17O", "quadrupole_coupling_size_MHz": 1.21, "highest_NQR_line_MHz": 0.351}, "O3": {"Vzz_1e21_V_per_m2": -4.85, "asymmetry": 0.75, "isotope": "17O", "quadrupole_coupling_size_MHz": 3.0, "highest_NQR_line_MHz": 0.827}, "O4": {"Vzz_1e21_V_per_m2": -2.08, "asymmetry": 0.91, "isotope": "17O", "quadrupole_coupling_size_MHz": 1.29, "highest_NQR_line_MHz": 0.346}, "O5": {"Vzz_1e21_V_per_m2": -5.8, "asymmetry": 0.44, "isotope": "17O", "quadrupole_coupling_size_MHz": 3.59, "highest_NQR_line_MHz": 1.04}, "O6": {"Vzz_1e21_V_per_m2": 4.38, "asymmetry": 0.39, "isotope": "17O", "quadrupole_coupling_size_MHz": 2.71, "highest_NQR_line_MHz": 0.791}, "O7": {"Vzz_1e21_V_per_m2": 3.29, "asymmetry": 0.5, "isotope": "17O", "quadrupole_coupling_size_MHz": 2.03, "highest_NQR_line_MHz": 0.584}, "O8": {"Vzz_1e21_V_per_m2": 2.19, "asymmetry": 0.17, "isotope": "17O", "quadrupole_coupling_size_MHz": 1.35, "highest_NQR_line_MHz": 0.404}, "O9": {"Vzz_1e21_V_per_m2": -1.9, "asymmetry": 0.2, "isotope": "17O", "quadrupole_coupling_size_MHz": 1.18, "highest_NQR_line_MHz": 0.351}, "O10": {"Vzz_1e21_V_per_m2": -2.71, "asymmetry": 0.8, "isotope": "17O", "quadrupole_coupling_size_MHz": 1.68, "highest_NQR_line_MHz": 0.458}, "O11": {"Vzz_1e21_V_per_m2": -1.8, "asymmetry": 0.77, "isotope": "17O", "quadrupole_coupling_size_MHz": 1.11, "highest_NQR_line_MHz": 0.306}, "O12": {"Vzz_1e21_V_per_m2": -5.85, "asymmetry": 0.5, "isotope": "17O", "quadrupole_coupling_size_MHz": 3.62, "highest_NQR_line_MHz": 1.04}, "O13": {"Vzz_1e21_V_per_m2": 4.11, "asymmetry": 0.61, "isotope": "17O", "quadrupole_coupling_size_MHz": 2.54, "highest_NQR_line_MHz": 0.718}, "O14": {"Vzz_1e21_V_per_m2": -2.22, "asymmetry": 0.01, "isotope": "17O", "quadrupole_coupling_size_MHz": 1.38, "highest_NQR_line_MHz": 0.413}, "O15": {"Vzz_1e21_V_per_m2": -4.84, "asymmetry": 0.86, "isotope": "17O", "quadrupole_coupling_size_MHz": 2.99, "highest_NQR_line_MHz": 0.81}, "O16": {"Vzz_1e21_V_per_m2": 2.0, "asymmetry": 0.88, "isotope": "17O", "quadrupole_coupling_size_MHz": 1.24, "highest_NQR_line_MHz": 0.334}, "O17": {"Vzz_1e21_V_per_m2": 4.46, "asymmetry": 0.89, "isotope": "17O", "quadrupole_coupling_size_MHz": 2.76, "highest_NQR_line_MHz": 0.744}, "O18": {"Vzz_1e21_V_per_m2": -5.82, "asymmetry": 0.48, "isotope": "17O", "quadrupole_coupling_size_MHz": 3.61, "highest_NQR_line_MHz": 1.04}, "O19": {"Vzz_1e21_V_per_m2": 2.92, "asymmetry": 0.22, "isotope": "17O", "quadrupole_coupling_size_MHz": 1.81, "highest_NQR_line_MHz": 0.537}, "O20": {"Vzz_1e21_V_per_m2": -2.42, "asymmetry": 0.76, "isotope": "17O", "quadrupole_coupling_size_MHz": 1.5, "highest_NQR_line_MHz": 0.412}, "O21": {"Vzz_1e21_V_per_m2": -2.07, "asymmetry": 0.34, "isotope": "17O", "quadrupole_coupling_size_MHz": 1.28, "highest_NQR_line_MHz": 0.375}, "O22": {"Vzz_1e21_V_per_m2": -2.32, "asymmetry": 0.54, "isotope": "17O", "quadrupole_coupling_size_MHz": 1.44, "highest_NQR_line_MHz": 0.41}, "O23": {"Vzz_1e21_V_per_m2": -3.18, "asymmetry": 0.78, "isotope": "17O", "quadrupole_coupling_size_MHz": 1.97, "highest_NQR_line_MHz": 0.541}, "O24": {"Vzz_1e21_V_per_m2": 4.45, "asymmetry": 0.36, "isotope": "17O", "quadrupole_coupling_size_MHz": 2.75, "highest_NQR_line_MHz": 0.806}, "O25": {"Vzz_1e21_V_per_m2": -5.84, "asymmetry": 0.48, "isotope": "17O", "quadrupole_coupling_size_MHz": 3.62, "highest_NQR_line_MHz": 1.04}, "O26": {"Vzz_1e21_V_per_m2": 2.23, "asymmetry": 0.23, "isotope": "17O", "quadrupole_coupling_size_MHz": 1.38, "highest_NQR_line_MHz": 0.41}, "O27": {"Vzz_1e21_V_per_m2": -4.85, "asymmetry": 0.76, "isotope": "17O", "quadrupole_coupling_size_MHz": 3.0, "highest_NQR_line_MHz": 0.826}, "O28": {"Vzz_1e21_V_per_m2": -2.2, "asymmetry": 0.19, "isotope": "17O", "quadrupole_coupling_size_MHz": 1.36, "highest_NQR_line_MHz": 0.405}, "O29": {"Vzz_1e21_V_per_m2": -2.86, "asymmetry": 0.35, "isotope": "17O", "quadrupole_coupling_size_MHz": 1.77, "highest_NQR_line_MHz": 0.519}}}, "structure": {"cell": {"a": 7.184, "b": 10.15, "c": 14.14, "alpha": 78.09, "beta": 82.69, "gamma": 89.99}, "sites": [["V", "2i", 0.0411, 0.3584, 0.3311], ["V", "2i", 0.054, 0.0367, 0.2848], ["V", "2i", 0.0995, 0.2914, 0.1076], ["V", "2i", 0.1603, 0.472, 0.8574], ["V", "2i", 0.1747, 0.1534, 0.7996], ["V", "2i", 0.2187, 0.4063, 0.6262], ["V", "2i", 0.2803, 0.588, 0.3798], ["V", "2i", 0.3252, 0.8474, 0.2008], ["V", "2i", 0.3386, 0.533, 0.1435], ["V", "2i", 0.4026, 0.7123, 0.8906], ["V", "2i", 0.4457, 0.9632, 0.7157], ["V", "2i", 0.4571, 0.6428, 0.6682], ["O", "2i", 0.0075, 0.2722, 0.4368], ["O", "2i", 0.0259, 0.0007, 0.3979], ["O", "2i", 0.0345, 0.5454, 0.3579], ["O", "2i", 0.062, 0.2259, 0.2558], ["O", "2i", 0.0667, 0.8667, 0.2376], ["O", "2i", 0.0907, 0.4897, 0.1685], ["O", "2i", 0.1011, 0.1395, 0.0985], ["O", "2i", 0.132, 0.3782, 0.969], ["O", "2i", 0.1454, 0.1104, 0.9127], ["O", "2i", 0.1466, 0.6542, 0.8851], ["O", "2i", 0.1824, 0.3351, 0.7762], ["O", "2i", 0.1866, 0.9814, 0.7495], ["O", "2i", 0.2002, 0.5928, 0.6995], ["O", "2i", 0.2218, 0.2557, 0.6134], ["O", "2i", 0.2495, 0.5025, 0.5016], ["O", "2i", 0.2794, 0.7427, 0.3834], ["O", "2i", 0.2978, 0.4039, 0.309], ["O", "2i", 0.312, 0.019, 0.2502], ["O", "2i", 0.3225, 0.6626, 0.2199], ["O", "2i", 0.3402, 0.3453, 0.1135], ["O", "2i", 0.3525, 0.8917, 0.0879], ["O", "2i", 0.3659, 0.6225, 0.0325], ["O", "2i", 0.4001, 0.8656, 0.8983], ["O", "2i", 0.4244, 0.5159, 0.8342], ["O", "2i", 0.4347, 0.1327, 0.763], ["O", "2i", 0.4401, 0.7752, 0.7421], ["O", "2i", 0.4634, 0.4551, 0.6419], ["O", "2i", 0.4743, 0.0009, 0.6026], ["O", "2i", 0.4765, 0.7275, 0.5621]], "relaxed_in": "r²SCAN+U (U = 1 eV on V)", "starting_structure": "a calculated one from the Materials Project"}, "ground_state": {"method": "r²SCAN+U", "program": "dft", "energy_above_hull_meV_per_atom": 29, "magnetic_order": "ferromagnetic"}, "notes_on_the_results": {"notes": ["By Löwdin's projections, V3's d orbitals hold 3.20 electrons, and dxy + dx²−y² − (dxz + dyz)/2 − dz² is +0.19, with z along the axis of Vzz; V4's d orbitals hold 3.19 electrons, and dxy + dx²−y² − (dxz + dyz)/2 − dz² is +0.41, with z along the axis of Vzz; V9's d orbitals hold 3.16 electrons, and dxy + dx²−y² − (dxz + dyz)/2 − dz² is −0.04, with z along the axis of Vzz. These counts move charge from anions to cations, so they compare only between sites with like neighbours, and to about 0.03 electron. A positive imbalance makes Vzz more positive, but uneven p orbitals, which aren't counted, often outweigh it.", "Where the asymmetry is near 1, Vzz's sign and axis say little.", "The remaining notes are on the crystal's structure and ground state.", "The crystal's relaxation began in space group C2/m with 41 atoms in the primitive cell, and didn't keep that symmetry.", "The electrons with a U may settle in several states, and this is the lowest that a search found in this cell."]}, "run_times": {"this_property": ["r²SCAN+U single point with electric field gradients (82 atoms, 160 k-points, spin-polarised): 21 min on 32 vCPUs (Intel Xeon).", "r²SCAN+U single point (82 atoms, 160 k-points, spin-polarised): 26 min on 32 vCPUs (Intel Xeon).", "Together these used 25 vCPU-hours."]}}